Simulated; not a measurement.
{"formula": "ScNiRuZn", "space_group": "F-43m", "property": "Mössbauer parameters", "of": {"nucleus": "99Ru"}, "method": {"name": "r²SCAN", "program": "dft", "known_error": "In our tests its isomer shifts missed 11 measured ones by 0.06 mm/s on average, of a range of 1.9."}, "notes": ["The parameters are for atoms at rest. Velocities are for the γ ray of 89.4 keV.", "The isomer shift is against Ru metal, from the density at the nucleus by a straight line that is fitted to the measured shifts of 11 sites. Four of those are complex ions, which we calculated in salts of our own choice."], "structure": {"cell": {"a": 6.089}, "sites": [["Sc", "4a", 0, 0, 0], ["Ni", "4c", 0.25, 0.25, 0.25], ["Ru", "4d", 0.75, 0.75, 0.75], ["Zn", "4b", 0.5, 0.5, 0.5]], "relaxed_in": "r²SCAN", "starting_structure": "a calculated one from the Open Quantum Materials Database"}, "values": {"sites": {"Ru": {"isomer_shift_mm_per_s": -0.39, "quadrupole_coupling_mm_per_s": 0}}}, "ground_state": {"method": "r²SCAN", "program": "dft", "energy_above_hull_meV_per_atom": 98, "magnetic_order": "none"}, "notes_on_the_results": {"notes": ["By Löwdin's projections, Ru's d orbitals hold 7.86 electrons. These counts move charge from anions to cations, so they compare only between sites with like neighbours, and to about 0.03 electron."]}, "run_times": {"this_property": ["r²SCAN single point with electric field gradients, 2 runs (4 atoms): 25 s (19×19×19 k-mesh) and 50 s (26×26×26 k-mesh) on 4 vCPUs (Intel Xeon).", "r²SCAN single point (4 atoms, 16×16×16 k-mesh): 43 s on 4 vCPUs (Intel Xeon).", "Together these used 7.9 vCPU-minutes."]}}